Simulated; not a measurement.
{"material": "amorphous SiO₂/largely crystalline HfO₂ with an oxide layer of Ba, at 10.9×10¹⁴ cations/cm²", "family": "thinner and thicker dipole layers between amorphous silica and largely crystalline hafnia", "design": {"dopant": "Ba", "codopant": null, "share": 50, "cations": 12}, "added_cations_1e14_per_cm2": {"Ba": 10.88}, "method": "Learned potentials made this structure. NEP89 quenched the two films, and PET-MAD relaxed them, and then, with every mass set to 25 u, melted the middle of the stack at 5000 K, held it at 3200 K for 4.5 ps, cooled it to 1400 K in 9 ps and then to 100 K, and relaxed it. r²SCAN at 500 eV (PAW, Γ point, dipole correction) then relaxed it for up to 12 steps, towards 0.12 eV/Å. Atoms tagged 0 stayed where the potentials put them, and those tagged 2 moved as one body. The undoped stacks' and crystalline oxides' values were calculated beforehand in the DFT code, with the same PAW files. A threshold shift is the vacuum step of a blank, which is the same stack with a layer of HfO₂, less this stack's. The blank's layer has as many cations as this one. What HSE06 adds to the blank is taken from a blank with eight. No cell was tested for whether bonds still join the silica to the hafnia.", "check_against_measurements": "At this dose the method failed its check. With La, Al and Y, mean shifts from the blank were 0.37 V off, where predicting no shift gives 0.29, though the three came out in the measured order. From the stack with no layer, which wasn't the check's zero, they were 0.20 V off. The measured values were interpolated or scaled from other doses, and the other elements and quantities are unchecked at this one. No measured shift was compared for Ba.", "limits": "There is no silicon channel, gate metal or fixed charge, and the layer was put at the interface by hand. The potentials have no explicit long-range electrostatics. PET-MAD's energies favour large dipoles more than r²SCAN's do, so it probably exaggerates differences between layers. The slab's free faces can set its gap. The melt's height is fixed by an assumed volume for each oxide, which the added thickness mostly repeats.", "note": "This is one small glass. Its step scatters from glass to glass by 0.6 to 1.2 V, depending on the layer, so only the mean of many is a prediction. A state's shares are as the DFT code divides it among the atoms, and another division would give other shares.", "zero_of_the_shifts": "The blank only adds HfO₂ to HfO₂, which should shift nothing, yet its vacuum step lies 0.41 ± 0.05 V from that of the stack with no layer, for an unknown cause. So the zero of these shifts is unsure by about that much, and those from the blank were mostly more negative than the measured ones.", "threshold_shift_of_all_cells_V": {"mean": -1.905, "standard_error": 0.092, "cells": 128, "mean_from_the_stack_with_no_layer": -1.495}, "r2SCAN": {"vacuum_step_hafnia_less_silica_eV": -0.079, "slab_gap_eV": 3.312, "highest_filled_state_shares": {"O": 0.94, "Si": 0.0, "Hf": 0.02, "Ba": 0.03}, "lowest_empty_state_shares": {"O": 0.53, "Si": 0.06, "Hf": 0.01, "Ba": 0.4}, "threshold_shift_V": -1.725, "largest_force_left_eV_per_angstrom": 0.116, "dopants": {"Ba": {"effective_coordination_number": 5.67, "oxygen_bond_angstrom": 2.696, "share_of_its_oxygens_on_Si": 0.54, "share_of_its_oxygens_on_Hf": 0.66}}, "Si_O_Si_bridges": 36, "oxygens_on_one_Si": 24, "O_O_bonds": 0}, "structure_from_the_learned_potentials": {"cell_angstrom": [10.5, 10.5, 31.0], "elements": "O O Si O O O O Si O O O Si O O O Si O Si Si O O O O O O O Si O Si Si O O O Si O O Si O Si O Si O O O O Si O O Si O Si O O O O Si O O Si O O Si Si O O Si Si O Si Si O O O O Hf O O O O O O O O O Hf Hf O Hf Hf O O Hf O Hf O O O Hf O Hf Hf O O O O O O Hf Hf O O O Hf Hf O O Hf O Hf O O Hf O O O Hf O O O O Hf Hf O Hf O O O Hf O O O O Hf Hf Ba Ba O Ba Ba O O Ba O O Ba Ba O Ba Ba Ba Ba O Ba O O O O O", "tags": "100010011000011001001011001001101010111110011001111100111000010011110011221211122212221211122112112121212221221112121211222212211112221121112121111111111111111111111111", "positions_angstrom": [[6.472, 9.293, 9.725], [10.329, 9.98, 5.318], [3.38, 1.358, 6.021], [6.757, 5.049, 8.215], [0.541, 9.302, 9.89], [6.169, 8.656, 5.518], [4.841, 9.188, 7.7], [3.308, 1.092, 13.266], [7.219, 2.846, 12.23], [3.032, 5.545, 5.093], [8.821, 7.913, 5.394], [7.364, 7.682, 6.061], [7.902, 3.769, 6.246], [9.867, 9.227, 15.885], [2.89, 2.359, 10.05], [0.332, 0.782, 6.136], [10.494, 8.426, 7.426], [4.109, 2.15, 9.022], [10.331, 9.633, 8.516], [9.469, 2.91, 8.242], [4.396, 7.332, 14.116], [4.723, 3.605, 8.842], [4.526, 6.186, 9.428], [5.166, 0.964, 9.397], [10.488, 4.592, 6.538], [1.016, 7.548, 5.127], [10.114, 3.55, 9.569], [3.54, 8.05, 5.756], [9.413, 3.357, 6.682], [7.451, 6.59, 15.975], [2.096, 5.936, 14.442], [0.295, 0.471, 7.74], [0.33, 2.36, 10.443], [10.304, 8.426, 5.796], [7.766, 7.821, 14.915], [1.853, 0.997, 5.701], [0.469, 3.273, 17.135], [6.608, 5.464, 15.188], [6.07, 1.939, 13.115], [8.222, 5.24, 12.673], [1.798, 2.363, 11.209], [9.912, 2.078, 5.814], [6.963, 6.157, 5.758], [6.329, 4.762, 10.727], [0.744, 4.68, 9.042], [3.625, 4.202, 5.859], [1.872, 6.428, 7.258], [8.94, 9.592, 13.463], [7.778, 8.508, 9.111], [3.952, 9.278, 10.248], [5.523, 4.974, 9.313], [2.058, 1.065, 12.149], [3.558, 1.579, 7.628], [3.666, 2.724, 5.17], [8.914, 4.065, 10.496], [5.018, 9.83, 9.213], [3.69, 10.165, 13.839], [4.324, 0.111, 5.554], [2.386, 6.914, 5.775], [5.187, 4.408, 6.227], [7.48, 7.823, 7.661], [8.503, 9.376, 15.03], [4.714, 9.126, 6.099], [2.556, 3.998, 7.083], [8.361, 7.688, 10.335], [3.703, 6.074, 14.759], [7.637, 4.309, 11.53], [1.709, 3.673, 12.182], [6.7, 4.818, 6.604], [1.29, 4.928, 7.494], [4.154, 5.781, 16.312], [8.72, 9.832, 8.779], [6.396, 5.751, 25.843], [1.146, 8.505, 24.082], [6.566, 7.335, 19.385], [1.138, 5.777, 23.891], [2.956, 4.635, 22.23], [8.35, 6.238, 19.248], [2.578, 3.378, 19.996], [4.65, 8.507, 24.07], [4.649, 0.532, 23.885], [6.397, 0.501, 25.838], [3.638, 0.152, 17.624], [2.894, 5.752, 25.837], [9.899, 9.625, 24.38], [8.145, 1.788, 25.475], [7.003, 3.8, 17.233], [8.145, 7.036, 25.472], [3.322, 1.894, 18.652], [2.891, 9.701, 22.291], [8.339, 3.511, 19.851], [4.646, 1.789, 25.469], [4.645, 3.255, 24.08], [4.586, 3.822, 21.2], [6.039, 9.958, 22.158], [9.896, 8.189, 25.907], [9.44, 2.713, 17.175], [8.627, 4.556, 18.17], [6.394, 8.192, 25.894], [4.298, 0.596, 21.733], [4.646, 7.042, 25.464], [7.124, 7.604, 21.3], [6.394, 2.942, 25.904], [3.178, 2.118, 22.298], [1.142, 3.252, 24.079], [9.893, 5.748, 25.843], [8.152, 8.502, 24.082], [1.073, 10.031, 21.057], [9.891, 4.371, 24.372], [9.893, 2.94, 25.9], [4.645, 8.125, 19.249], [0.53, 1.453, 21.213], [7.808, 9.595, 21.283], [2.893, 4.373, 24.372], [9.782, 9.302, 21.937], [2.9, 8.191, 25.893], [2.133, 3.914, 14.114], [9.9, 0.499, 25.851], [8.225, 2.86, 21.653], [9.977, 3.934, 22.191], [2.894, 2.941, 25.899], [2.899, 9.624, 24.368], [8.152, 0.526, 23.894], [4.647, 5.776, 23.887], [7.974, 1.065, 20.92], [1.144, 1.788, 25.471], [2.901, 0.5, 25.836], [2.687, 2.002, 14.479], [5.045, 5.396, 20.129], [0.796, 9.952, 19.114], [5.384, 4.011, 15.996], [6.396, 4.373, 24.374], [8.143, 3.248, 24.08], [1.143, 7.038, 25.471], [1.584, 2.207, 17.594], [6.444, 3.732, 22.158], [8.143, 5.776, 23.89], [1.499, 3.047, 21.711], [7.553, 9.182, 19.327], [0.299, 4.623, 18.064], [1.142, 0.53, 23.89], [4.285, 3.159, 17.453], [6.403, 9.624, 24.369], [2.864, 9.075, 18.858], [8.568, 3.646, 14.742], [1.564, 10.466, 15.881], [6.602, 0.464, 12.854], [8.702, 0.484, 11.351], [7.52, 1.184, 18.175], [4.945, 2.03, 20.222], [6.109, 2.582, 14.631], [9.534, 6.559, 21.654], [4.514, 1.988, 12.584], [2.22, 8.151, 17.287], [2.87, 5.619, 18.428], [5.1, 9.063, 16.011], [8.829, 5.856, 16.454], [3.924, 7.232, 21.813], [9.576, 7.307, 12.478], [2.42, 7.451, 9.766], [10.113, 7.932, 17.966], [4.086, 4.487, 14.25], [5.497, 8.677, 12.326], [6.687, 7.221, 17.271], [7.436, 10.299, 15.813], [3.014, 0.316, 20.136], [0.725, 3.65, 15.539], [1.879, 8.013, 20.362]]}, "structure_after_r2SCAN": {"cell_angstrom": [10.5, 10.5, 31.0], "elements": "O O Si O O O O Si O O O Si O O O Si O Si Si O O O O O O O Si O Si Si O O O Si O O Si O Si O Si O O O O Si O O Si O Si O O O O Si O O Si O O Si Si O O Si Si O Si Si O O O O Hf O O O O O O O O O Hf Hf O Hf Hf O O Hf O Hf O O O Hf O Hf Hf O O O O O O Hf Hf O O O Hf Hf O O Hf O Hf O O Hf O O O Hf O O O O Hf Hf O Hf O O O Hf O O O O Hf Hf Ba Ba O Ba Ba O O Ba O O Ba Ba O Ba Ba Ba Ba O Ba O O O O O", "tags": "100010011000011001001011001001101010111110011001111100111000010011110011221211122212221211122112112121212221221112121211222212211112221121112121111111111111111111111111", "positions_angstrom": [[6.472, 9.271, 9.694], [10.329, 9.98, 5.318], [3.38, 1.358, 6.021], [6.757, 5.049, 8.215], [0.551, 9.295, 9.879], [6.169, 8.656, 5.518], [4.841, 9.188, 7.7], [3.458, 0.868, 13.08], [7.358, 2.59, 12.084], [3.032, 5.545, 5.093], [8.821, 7.913, 5.394], [7.364, 7.682, 6.061], [7.902, 3.769, 6.246], [10.199, 8.872, 15.781], [2.913, 2.339, 10.018], [0.332, 0.782, 6.136], [10.494, 8.426, 7.426], [4.138, 2.141, 9.011], [10.331, 9.633, 8.516], [9.469, 2.91, 8.242], [4.613, 7.091, 14.092], [4.723, 3.605, 8.842], [4.62, 6.177, 9.568], [5.21, 0.967, 9.352], [10.488, 4.592, 6.538], [1.016, 7.548, 5.127], [10.159, 3.503, 9.562], [3.54, 8.05, 5.756], [9.413, 3.357, 6.682], [7.771, 6.347, 15.739], [2.314, 5.688, 14.514], [0.295, 0.471, 7.74], [0.365, 2.288, 10.405], [10.304, 8.426, 5.796], [8.113, 7.571, 14.658], [1.853, 0.997, 5.701], [0.759, 2.966, 17.039], [6.848, 5.226, 15.053], [6.227, 1.659, 12.976], [8.289, 5.005, 12.698], [1.831, 2.268, 11.174], [9.912, 2.078, 5.814], [6.963, 6.157, 5.758], [6.386, 4.61, 10.742], [0.777, 4.648, 9.041], [3.625, 4.202, 5.859], [1.872, 6.428, 7.258], [9.342, 9.421, 13.379], [7.777, 8.494, 9.108], [3.961, 9.295, 10.229], [5.568, 4.929, 9.36], [2.132, 0.936, 12.043], [3.558, 1.579, 7.628], [3.666, 2.724, 5.17], [8.985, 4.062, 10.474], [5.034, 9.844, 9.205], [3.796, 9.906, 13.585], [4.324, 0.111, 5.554], [2.386, 6.914, 5.775], [5.187, 4.408, 6.227], [7.48, 7.823, 7.661], [8.863, 9.12, 14.916], [4.714, 9.126, 6.099], [2.556, 3.998, 7.083], [8.336, 7.677, 10.347], [3.934, 5.835, 14.763], [7.703, 4.124, 11.521], [1.746, 3.551, 12.174], [6.7, 4.818, 6.604], [1.29, 4.928, 7.494], [4.443, 5.446, 16.275], [8.726, 9.81, 8.77], [6.749, 5.362, 25.668], [1.499, 8.116, 23.908], [7.114, 7.311, 19.082], [1.491, 5.388, 23.716], [3.238, 4.213, 22.092], [8.764, 6.038, 18.978], [2.896, 2.957, 19.877], [5.003, 8.118, 23.896], [5.002, 0.143, 23.711], [6.75, 0.112, 25.664], [4.008, -0.132, 17.42], [3.247, 5.363, 25.662], [10.252, 9.236, 24.205], [8.497, 1.399, 25.301], [7.324, 3.543, 17.032], [8.498, 6.648, 25.298], [3.67, 1.554, 18.525], [3.25, 9.278, 22.096], [8.588, 3.331, 19.713], [4.999, 1.401, 25.295], [4.998, 2.866, 23.906], [4.876, 3.365, 21.141], [6.424, 9.587, 21.99], [10.249, 7.801, 25.733], [9.733, 2.412, 17.101], [8.927, 4.29, 18.0], [6.747, 7.803, 25.72], [4.663, 0.174, 21.566], [4.999, 6.653, 25.29], [7.582, 7.367, 21.042], [6.747, 2.553, 25.729], [3.534, 1.683, 22.137], [1.495, 2.864, 23.905], [10.246, 5.359, 25.668], [8.505, 8.113, 23.908], [1.499, 9.604, 20.803], [10.244, 3.983, 24.198], [10.246, 2.551, 25.726], [5.146, 7.846, 19.069], [0.94, 0.999, 20.968], [8.246, 9.352, 21.166], [3.246, 3.984, 24.198], [10.199, 8.929, 21.742], [3.252, 7.802, 25.719], [2.358, 3.694, 14.062], [10.252, 0.11, 25.677], [8.543, 2.602, 21.498], [10.338, 3.542, 22.004], [3.246, 2.552, 25.725], [3.252, 9.235, 24.194], [8.504, 0.137, 23.72], [5.0, 5.388, 23.712], [8.332, 0.816, 20.783], [1.497, 1.399, 25.297], [3.253, 0.111, 25.662], [2.947, 1.779, 14.339], [5.209, 4.882, 20.03], [1.258, 9.494, 18.848], [5.649, 3.752, 15.872], [6.749, 3.984, 24.2], [8.495, 2.859, 23.905], [1.496, 6.65, 25.297], [1.909, 1.933, 17.475], [6.772, 3.412, 22.033], [8.496, 5.387, 23.716], [1.823, 2.607, 21.589], [8.023, 9.071, 19.161], [0.598, 4.346, 17.926], [1.494, 0.141, 23.716], [4.658, 2.799, 17.339], [6.756, 9.236, 24.194], [3.333, 8.711, 18.609], [8.797, 3.296, 14.653], [1.845, 10.221, 15.79], [6.753, 0.17, 12.762], [8.917, 0.274, 11.362], [7.715, 0.985, 18.102], [5.306, 1.616, 20.078], [6.284, 2.306, 14.48], [9.872, 6.2, 21.468], [4.688, 1.725, 12.389], [2.767, 7.85, 16.977], [3.228, 5.237, 18.448], [5.444, 8.97, 15.722], [9.127, 5.558, 16.209], [4.461, 6.867, 21.593], [9.682, 7.052, 12.41], [2.462, 7.482, 9.733], [10.746, 7.366, 17.624], [4.308, 4.278, 14.15], [5.592, 8.332, 12.135], [7.082, 7.1, 17.003], [7.813, 10.073, 15.667], [3.411, -0.102, 19.937], [0.956, 3.326, 15.434], [2.381, 7.543, 20.055]]}, "run_times": ["melt and quench of 2 cells with the learned potential PET-MAD, 64 runs (168 atoms): 2,013 to 5,289 s each on 4 vCPUs (AMD EPYC, Intel Xeon).", "r²SCAN relaxation, 127 runs (168 atoms): 137 to 1,746 s each on 16 vCPUs (AMD EPYC, Intel Xeon).", "HSE06 single point, 4 runs (168 atoms): 495 to 1,125 s each on 16 vCPUs (AMD EPYC, Intel Xeon).", "r²SCAN relaxation (168 atoms): 643 s on 16 vCPUs (AMD EPYC)."]}